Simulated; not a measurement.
{"series": "Loss of OH from MO(OH)3 as a radical, in the gas", "what_changes": "the central atom, M", "about": "These values are gathered from the members' own records, and the series may have further members that aren't given here. A pair of members is compared in the methods that have both. The methods disagree on it if two put it in opposite orders, each by more than any stated margin, and it's otherwise too close to tell if one is within that margin. Signs are counted likewise. A percentage is null where the mean size is within the margin. Agreement between methods doesn't show that they're right.", "quantities": [{"quantity": "the reaction's enthalpy at 298 K, in kJ/mol", "methods_and_checks": ["Single points, in Gaussian bases, on PBE0-D3(BJ) structures, with shared vibrational and spin–orbit terms. CCSD(T) is in a triple-zeta basis, with MP2's correction to quadruple zeta. A member may never have been made. The check that follows covers only the members that are marked as within it. On 30 measured transition metals' bond enthalpies (nearly all to F, Cl or methyl, and none of them to Zr or Hf), ωB97M-V is off by a mean of 18 kJ/mol (4.8%), and passes the marks that were set beforehand."], "members": [{"member": "VO(OH)3", "note": "ωB97M-V's reaction energy is 26 kJ/mol below CCSD(T)'s 413 (both electronic), so the main value is unsure.", "ωB97M-V": 375.7, "PBE0-D3(BJ)": 382.0, "r²SCAN-D4": 420.3, "ωB97M(2)": 413.1, "CCSD(T)": 401.4}, {"member": "NbO(OH)3", "ωB97M-V": 495.6, "PBE0-D3(BJ)": 489.1, "r²SCAN-D4": 496.8, "ωB97M(2)": 498.7, "CCSD(T)": 496.0}, {"member": "TaO(OH)3", "ωB97M-V": 527.0, "PBE0-D3(BJ)": 517.3, "r²SCAN-D4": 523.0, "ωB97M(2)": 528.9, "CCSD(T)": 529.6}], "agreement": {"margin": 4.0, "all methods": {"on_each_member's_sign": {"agree": 3, "disagree": 0}, "on_each_pair's_order": {"agree": 3, "disagree": 0}}, "PBE0-D3(BJ) against ωB97M-V": {"on_each_member's_sign": {"agree": 3, "disagree": 0}, "on_each_pair's_order": {"agree": 3, "disagree": 0}, "mean_difference": -3.3, "mean_absolute_difference_as_percent_of_the_mean_size": 1.6, "mean_absolute_difference_in_changes_between_members_as_percent_of_their_mean_size": 10.6}, "r²SCAN-D4 against ωB97M-V": {"on_each_member's_sign": {"agree": 3, "disagree": 0}, "on_each_pair's_order": {"agree": 3, "disagree": 0}, "mean_difference": 13.9, "mean_absolute_difference_as_percent_of_the_mean_size": 3.6, "mean_absolute_difference_in_changes_between_members_as_percent_of_their_mean_size": 32.1}, "ωB97M(2) against ωB97M-V": {"on_each_member's_sign": {"agree": 3, "disagree": 0}, "on_each_pair's_order": {"agree": 3, "disagree": 0}, "mean_difference": 14.1, "mean_absolute_difference_as_percent_of_the_mean_size": 3.0, "mean_absolute_difference_in_changes_between_members_as_percent_of_their_mean_size": 23.5}, "CCSD(T) against ωB97M-V": {"on_each_member's_sign": {"agree": 3, "disagree": 0}, "on_each_pair's_order": {"agree": 3, "disagree": 0}, "mean_difference": 9.57, "mean_absolute_difference_as_percent_of_the_mean_size": 2.1, "mean_absolute_difference_in_changes_between_members_as_percent_of_their_mean_size": 16.7}}}, {"quantity": "the length of the bond that breaks, in Å", "methods_and_checks": ["Relaxed in PBE0-D3(BJ), in the DFT code. On 33 measured gas-phase bond lengths, PBE0-D3(BJ) is off by a mean of 0.009 Å (0.5%), and passes the marks that were set beforehand."], "members": [{"member": "VO(OH)3", "PBE0-D3(BJ)": 1.764}, {"member": "NbO(OH)3", "PBE0-D3(BJ)": 1.903}, {"member": "TaO(OH)3", "PBE0-D3(BJ)": 1.901}]}]}